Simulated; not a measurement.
{"formula": "Rb2NaTiF6", "space_group": "Immm", "property": "band gap and magnetic moments under pressure", "method": {"name": "r²SCAN+U (U = 1.4 eV on Ti), from cells of slightly less and more volume with the shape and atoms relaxed, at 0 K", "program": "dft", "known_error": "In our tests of r²SCAN on nine mostly stiff crystals without moments, the gap's dE/d ln V was on average 1.0 eV from the measured one and its dE/dP 7 meV per GPa, though a soft crystal's error per GPa can be many times that, and those tests say nothing of a magnet's slopes."}, "notes": ["The remaining notes are on the crystal's structure and ground state.", "In our tests on five chlorides and bromides, the gap in r²SCAN with a U was up to 1.5 eV too narrow. We have tested no fluoride, whose gap may be several eV too narrow.", "r²SCAN+U can choose the wrong magnetic order, or give one to a crystal that really has none.", "A U can give moments to a compound with one d electron that really has none, as it does the metal SrVO₃, and VO₂, whose ions really pair.", "With a U, an order of the d orbitals can distort a crystal far more than it really does."], "caution": "Some of these results are doubtful; see the notes after them.", "structure": {"cell": {"a": 5.943, "b": 6.047, "c": 8.558}, "sites": [["Rb", "4i", 0, 0, 0.2512], ["Na", "2b", 0, 0.5, 0.5], ["Ti", "2d", 0.5, 0, 0.5], ["F", "4j", 0.5, 0, 0.2653], ["F", "8n", 0.2294, 0.2649, 0]], "relaxed_in": "r²SCAN+U (U = 1.4 eV on Ti)", "starting_structure": "a calculated one from the Materials Project"}, "values": {"gap_slope_with_pressure_meV_per_GPa": -8.0, "gap_slope_with_log_volume_eV": 0.37, "least_direct_gap_slope_with_log_volume_eV": 0.36, "log_moment_slope_with_log_volume": 0.02, "hydrostatic_bulk_modulus_GPa": 46.7}, "ground_state": {"method": "r²SCAN+U", "program": "dft", "energy_above_hull_meV_per_atom": 0, "band_gap_eV": 1.97, "magnetic_order": "ferromagnetic", "kind_of_order_is_decided_in_this_method": false}, "notes_on_the_results": {"notes": ["With 2% less and more volume (steps of 0.02 in ln V), and the shape and atoms relaxed, in the same magnetic order, the pressure changes by +0.99 and −0.88 GPa, which is a bulk modulus of 46.7 GPa. Each 1% of volume changes a by 0.33%, b by 0.33% and c by 0.34%.", "The r²SCAN+U gap changes by −8 meV when squeezed and by +7 meV when stretched, so dE/d ln V is 0.37 eV and dE/dP is −8.0 meV per GPa.", "The gap stays direct, so the least direct gap has nearly the same slope.", "The integral of the spin density's size, which is 0.11 μB per atom, changes by −0.04% when squeezed and by +0.04% when stretched, so d ln m/d ln V is 0.02. The net moment doesn't change.", "Its elastic constants didn't settle whether the structure is mechanically stable, and these results are for it with its symmetry kept.", "A slope of under 1 eV in the volume is within the method's error, so even its sign is unsure.", "The remaining notes are on the crystal's structure and ground state.", "The crystal's relaxation began in space group Fm-3m with 10 atoms in the primitive cell, and didn't keep that symmetry.", "The magnetic order is undecided, since the lowest states are too close to rank with confidence.", "The gap depends on the order: in r²SCAN+U and on the same k-points, another state, with opposed spins and no net moment, has a gap that is 0.05 eV wider."]}, "run_times": {"this_property": ["r²SCAN+U relaxation in a fixed cell, 6 runs (10 atoms, 288 k-points, spin-polarised): from 11 s (1 step) to 28 s (4 steps) on 16 vCPUs (AMD EPYC), summing to 1.8 min.", "r²SCAN+U single point with band energies, 3 runs (10 atoms, 288 k-points, bands at 55 k-points, spin-polarised): 13 to 15 s each on 16 vCPUs (AMD EPYC), summing to 42 s.", "Together these used 39 vCPU-minutes."]}}